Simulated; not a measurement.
{"formula": "Ti4O7", "space_group": "P-1", "property": "magnetic ground state among collinear orders", "method": {"name": "r²SCAN", "program": "dft", "known_error": "On oxides and halides that come out as metals without a U in our tests, it told rightly whether a magnet has a net moment or is an antiferromagnet in 25 of 44, and gave moments to 32 of 38 that have no magnetic order."}, "notes": ["The moments are spins alone, and a site's is that within a sphere whose radius is about 0.4 of its atom's shortest bond.", "A label such as Ti1 counts that element's sites, in the structure's order.", "Without a U, r²SCAN can turn an insulating oxide or halide with moments into a metal.", "r²SCAN can give a metal moments that are too large, or that the real one lacks, and can choose the wrong order."], "caution": "Some of these results are doubtful; see the notes after them.", "values": {"magnetic_order": "antiferromagnetic", "kind_of_order_is_decided_in_this_method": true, "net_moment_μB_per_formula_unit": 0.0, "site_moments_μB": {"Ti1": [0.28, -0.28], "Ti2": [0.09, -0.09], "Ti3": [0.36, -0.36], "Ti4": [0.37, -0.37]}, "list_of_orders": [{"order": "the ground state's order (spins opposed in none of the Ti4–Ti4 pairs at 2.87 Å, none of the Ti3–Ti3 pairs at 2.95 Å, all of the Ti1–Ti3 pairs at 3.13 Å, none of the Ti3–Ti4 pairs at 3.48 Å, none at 3.55 Å, none of the Ti1–Ti4 pairs at 3.55 Å and all at 3.81 Å)", "energy_meV_per_magnetic_atom": -3.4}, {"order": "parallel spins", "energy_meV_per_magnetic_atom": 0}, {"order": "spins opposed in none of the Ti4–Ti4 pairs at 2.87 Å, all of the Ti3–Ti3 pairs at 2.95 Å, all of the Ti1–Ti3 pairs at 3.13 Å, none of the Ti3–Ti4 pairs at 3.48 Å, all at 3.55 Å, none of the Ti1–Ti4 pairs at 3.55 Å and none at 3.81 Å", "energy_meV_per_magnetic_atom": 2.6}, {"order": "spins opposed in all of the Ti4–Ti4 pairs at 2.87 Å, all of the Ti3–Ti3 pairs at 2.95 Å, all of the Ti1–Ti3 pairs at 3.13 Å, none of the Ti3–Ti4 pairs at 3.48 Å, all at 3.55 Å, all of the Ti1–Ti4 pairs at 3.55 Å and none at 3.81 Å", "energy_meV_per_magnetic_atom": 16.6}]}, "structure": {"cell": {"a": 5.593, "b": 6.924, "c": 7.112, "alpha": 64.17, "beta": 71.09, "gamma": 74.89}, "sites": [["Ti", "2i", 0.1773, 0.1019, 0.26], ["Ti", "2i", 0.194, 0.0997, 0.7604], ["Ti", "2i", 0.2768, 0.6275, 0.5909], ["Ti", "2i", 0.2887, 0.6294, 0.087], ["O", "2i", 0.0276, 0.1698, 0.5227], ["O", "2i", 0.0869, 0.3833, 0.7633], ["O", "2i", 0.1749, 0.7794, 0.7995], ["O", "2i", 0.2052, 0.9465, 0.0655], ["O", "2i", 0.3535, 0.3359, 0.0862], ["O", "2i", 0.3948, 0.5313, 0.3465], ["O", "2i", 0.4631, 0.8958, 0.37]], "relaxed_in": "r²SCAN", "starting_structure": "a measured one from the Crystallography Open Database"}, "ground_state": {"method": "r²SCAN", "program": "dft", "energy_above_hull_meV_per_atom": 0}, "notes_on_the_results": {"notes": ["By their coarse meshes of k-points, the list's energies can be several meV off.", "Learned potentials relaxed some other structures of this formula and put them higher, and DFT didn't calculate them, so one may still be lower.", "Spins are parallel out to 2.94 Å, and opposed in all of the Ti1–Ti3 pairs at 3.13 Å and in all of the Ti1–Ti1 pairs at 3.23 Å.", "This is the lowest state found from 44 collinear starts. The list's distances and energies, per magnetic atom, are from rougher runs with fewer k-points, on the structure relaxed from parallel spins. With the two compared states relaxed and with the full k-points, this state lies 4.2 meV per magnetic atom below parallel spins. The list leaves out further states, from +3.3 up. The atoms that count as magnetic here are 3/4 of the Ti."]}}